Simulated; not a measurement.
{"step": "Al(C2H5)3Cl* → Al(C2H5)3* + Cl*", "face": "RuAl(110)", "about": "Part of a network of reactions for the thermal atomic layer deposition of RuAl on itself. The slab was cut from the crystal at rev-vdW-DF2's lattice (a = 2.993 Å), and is 6.3 Å thick, with its lowest 50% of atoms held and Al and Ru outermost. In rev-vdW-DF2 its surface energy is 42% above that of the lowest face that was tried, (100), at chemical potentials midway between those of the film's equilibria with its two neighbouring solids. In rev-vdW-DF2's tests of this slab with Cl, CO and an adatom, a finer k-mesh than the energies' moved an energy of adsorption by up to 0.007 eV (0.4%), a wider cell (where the site was the same) by 0.01 eV (0.6%), and more held layers by 0.05 eV (2.7%), where the percentages are of those energies' mean size. The clean slab has no moment in rev-vdW-DF2, but r²SCAN+rVV10 has a magnetic state that is 1 meV an atom lower, which isn't used.", "method": "Plane-wave PAW DFT in our DFT code. rev-vdW-DF2 made the structures and vibrations, from starts that learned potentials proposed, and r²SCAN+rVV10, optB88-vdW and RPBE are single points on those structures. optB88-vdW is close kin to rev-vdW-DF2, so their agreement shows little, and RPBE has no dispersion, so it binds large fragments too weakly. A star marks what is adsorbed. Each fragment is alone in its cell on a clean face, where a film that grows is crowded and rough. Energies are electronic, with no zero-point energy unless they say so. The slab is Al32Ru32, with its lowest 32 atoms held, in a cell of 1.01 nm² by 27.5 Å, with a dipole correction. Its k-mesh is 2×2 shifted for structures and 3×3 for energies, which are extrapolated from a Gaussian smearing of 0.2 eV. Each energy had a search for lower electronic states. rev-vdW-DF2's also tested for a magnet, and the other methods have spin only where it found one. Wavenumbers are with the slab held still, so by the reduced mass the stretch of a bond to one of its atoms is too low, by up to about half where that atom is much the lighter. Reactants and products are each at their lowest found, and apart, from runs that aren't among those timed here. For a metal complex that any cycle doses, a whole silane, H2, O2, O3 and N2O, that is only among the forms in which it lands from the gas. Atoms count as bonded within 1.22 times the sum of their covalent radii plus 0.1 Å, and hollows of different stacking aren't told apart.", "search": "The learned potential PET-MAD began 18 scans and 40 guesses with the bonds half made, and refined the lowest, which it also tried at 24 other places. Another learned potential climbed from 32 copies of the lowest tops. A second search began from a low pose of Al(C2H5)3Cl* that DFT had relaxed, and DFT also tried pulling that apart. DFT tried 5 of the lowest paths, and a lower one may exist. Moves between sites and conformers are taken to be faster than the step. One calculator jumped between all these structures, which is the likely cause of any warning on its trajectory's energy.", "known_errors": ["Against 15 barriers of small molecules on Ru, Rh, Ir and NiAl, derived from measurements (three are those of functionals that match molecular beams, one of them RPBE), the mean absolute error was 0.41 eV (46% of the mean size) in rev-vdW-DF2, 0.50 (55%) in r²SCAN+rVV10, 0.35 (39%) in optB88-vdW and 0.16 (18%) in RPBE. On average rev-vdW-DF2 put the 7 from the gas 0.56 eV (77%) too low, the 5 splittings on the surface 0.29 eV (31%) too low and the 3 recombinations 0.28 eV (22%) too high. In rev-vdW-DF2, 29 differences between them of over 0.2 eV (0.87 on average) were 58% off, and 86% had the right sign. So rev-vdW-DF2 missed our pass mark (0.2 eV and 25%, with differences under 50% off and 85% right in sign). RPBE met it. Trends between faces are barely tested. No measured case had a halogen, a precursor or a large ligand, or was on Mo or a silicide.", "In all 26 whole reactions that were checked against tabulated enthalpies (of metal halides, carbonyls and RuO₄), all four methods put the way from the gaseous precursor to the film too far uphill, by a mean 1.6 to 1.9 eV a molecule (47% to 57% of the mean size). Their spread doesn't show this error, and how it's shared among the steps is unknown.", "A random 162 steps were searched again on PET-MAD alone, about three times as hard and from another seed. In rev-vdW-DF2 its top was over 0.1 eV lower (about 14% of a typical barrier) in 24, and that much higher in 11. Only 10 of the lower ones were converged saddles that lead to the products, and those were at most 0.5 eV lower.", "As a test of the program alone, VASP made r²SCAN+rVV10 single points on the same structures for 1099 steps of smaller fragments without spin. Its barriers differed from our DFT code's by a mean 0.004 eV (0.6% of their mean size), and by at most 0.03."], "outcome": "On the lowest proposed path DFT found no saddle, and its start relaxed straight to the products. The top is no stationary point: DFT relaxed it with its reacting coordinates held where PET-MAD's path was highest, and with springs on any other bond within the adsorbate that was about to part.", "reaction_energy_eV": {"rev-vdW-DF2": -0.87, "r²SCAN+rVV10": -1.04, "optB88-vdW": -0.84, "RPBE": -0.58, "range": "0.46 eV, 55% of their mean size (0.20 eV without RPBE)", "signs": "agree"}, "in_rev-vdW-DF2": {"apart": {"Al(C2H5)3Cl*": "Al to 1 Al and 1 Ru; C to 2 Ru; H to 1 Ru; Cl to 1 Al and 2 Ru", "Al(C2H5)3*": "Al to 1 Al and 2 Ru; C to 1 Ru", "Cl*": "Cl to 1 Al and 2 Ru"}, "along_the_path": {"top": {"eV_against_the_top_on_the_structures_mesh": 0.0, "parting_Al1–Cl23_Å": 3.38, "bonded": "Al to 1 Al and 1 Ru; C to 1 Ru; H to 1 Ru; Cl to 1 Al and 1 Ru"}, "after": {"eV_against_the_top_on_the_structures_mesh": -0.51, "parting_Al1–Cl23_Å": 4.46, "bonded": "Al to 2 Al and 2 Ru; C to 2 Ru; H to 1 Ru; Cl to 1 Al and 2 Ru"}}, "at_the_top": {"bonds_to_the_slab_Å": {"Al1–Ru(s)": [2.52], "Al1–Al(s)": [2.82], "C9–Ru(s)": [2.24], "H11–Ru(s)": [1.89], "Cl23–Al(s)": [2.42], "Cl23–Ru(s)": [2.5]}, "own_bonds_Å": {"Al1–C2": 1.98, "C2–C5": 1.54, "Al1–C9": 2.42, "C9–H11": 1.18, "C9–C12": 1.54, "Al1–C16": 2.04, "C16–C19": 1.53}, "bader_charge_e": -0.47, "bader_charges_e": {"Al1": 2.06, "C2": -0.65, "C5": 0.04, "C9": -0.36, "C12": 0.01, "C16": -0.61, "C19": 0.02, "Cl23": -0.69}, "work_function_eV": {"clean": 4.91, "with_it": 4.63}, "d_band_centre_of_the_bonded_atoms_when_clean_eV": -0.83, "largest_move_of_a_slab_atom_Å": 0.24, "wavenumbers_cm-1": "27 41 52 78 84 94 100 116 128 141 164 172 187 190 209 217 222 241 262 269 340 388 496 535 583 613 640 841 895 925 928 937 964 977 978 982 1121 1163 1173 1179 1193 1209 1296 1353 1360 1361 1396 1412 1426 1432 1444 1449 1457 1464 2138 2501 2770 2892 2895 2908 2923 2925 2948 2950 2950 2970 2972 2985 3024", "structure_Å": "Al1 0.00 0.00 2.38; C2 0.22 -1.34 3.82; H3 -0.71 -1.95 3.78; H4 1.03 -2.05 3.59; C5 0.39 -0.75 5.22; H6 -0.45 -0.07 5.48; H7 1.31 -0.16 5.31; H8 0.43 -1.52 6.01; C9 2.18 0.99 2.05; H10 1.47 1.45 2.78; H11 2.75 2.00 1.88; C12 3.18 0.16 2.89; H13 4.11 -0.06 2.34; H14 2.75 -0.80 3.19; H15 3.47 0.71 3.80; C16 -1.19 1.57 2.89; H17 -1.78 1.93 1.98; H18 -1.99 1.17 3.54; C19 -0.54 2.79 3.55; H20 -1.28 3.56 3.82; H21 -0.01 2.51 4.48; H22 0.19 3.28 2.89; Cl23 -3.17 -1.13 2.05; Al(s) -1.32 0.04 -0.12; Ru(s) 1.26 0.11 0.20; Ru(s) 2.92 2.41 0.04; Al(s) -3.03 -2.46 0.04; Ru(s) -3.98 0.02 -0.01"}}, "notes": ["Another path has a saddle in rev-vdW-DF2, at +0.56 eV from this top.", "Past the top further bonds part, to give Al(C2H5)2* + C2H5* + Cl*, so the path doesn't end at the equation's products, and any backward rate follows only from detailed balance.", "In rev-vdW-DF2, r²SCAN+rVV10, optB88-vdW, RPBE the top lies below the reactants or the products, so the barrier is at least the rise to the higher of those."], "doubts": ["Some of these results are doubtful; see the notes after them."], "notes_on_the_results": {"doubts": ["Al(C2H5)3Cl* is 0.15 eV higher in rev-vdW-DF2 in the lowest pose found with no bond past the usual limit."]}, "run_times": ["a search for a fragment's poses with the learned potential PET-MAD (87 atoms): 1,164 s on 16 vCPUs (Intel Xeon).", "a search for a step's saddles with the learned potential PET-MAD, 2 runs (87 atoms): 1,370 to 1,753 s each on 16 vCPUs (AMD EPYC, Intel Xeon).", "rev-vdW-DF2 search for a saddle and its ends in our DFT code, with the learned potential PET-MAD choosing the steps, 4 runs (87 atoms): 934 to 4,119 s each on 16 vCPUs (AMD EPYC, Intel Xeon).", "rev-vdW-DF2 relaxation of a slab in our DFT code (64 atoms): 22 s on 16 vCPUs (AMD EPYC).", "rev-vdW-DF2 single point on a slab in our DFT code, with a search for lower electronic states, 3 runs (64 to 87 atoms): 58 to 908 s each on 16 vCPUs (AMD EPYC, Intel Xeon).", "r²SCAN+rVV10 single point on a slab in our DFT code, with a search for lower electronic states, 2 runs (64 to 87 atoms): 100 to 139 s each on 16 vCPUs (AMD EPYC, Intel Xeon).", "optB88-vdW single point on a slab in our DFT code, with a search for lower electronic states, 2 runs (64 to 87 atoms): 45 to 109 s each on 16 vCPUs (AMD EPYC, Intel Xeon).", "RPBE single point on a slab in our DFT code, with a search for lower electronic states, 2 runs (64 to 87 atoms): 26 to 79 s each on 16 vCPUs (AMD EPYC, Intel Xeon).", "searches for saddles and their ends with a learned potential, and not DFT (87 atoms): 24 s on one shared H100.", "rev-vdW-DF2 force constants of an adsorbate by finite differences in our DFT code, 4 runs (87 atoms): 560 to 976 s each on 16 vCPUs (AMD EPYC, Intel Xeon)."]}